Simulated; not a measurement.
{"formula": "Ni2CoGa", "space_group": "C2/m", "property": "orbital make-up of the electronic states", "method": {"name": "r²SCAN, with Löwdin's projections of the states", "program": "our DFT code", "known_error": "In our tests on 61 crystals, our DFT code and VASP agreed within 0.05 eV on a centre and 1 point on a share nine times in ten, but another choice of orbitals often changes a share by 10 to 60% of itself, and typically moves a centre by 0.1 eV, or by 0.3 for an early metal's d and 0.7 for a metal's p."}, "notes": ["Our DFT code projects the states on free atoms' orbitals, made orthogonal by Löwdin's method, and our own script averages over energy, so counts and shares are approximate.", "A shell's centre is the mean energy of the middle 80% of its filled states, over all its element's atoms, and its marks are the means around their 10% and 90% points. Its count includes its share of the bonds, so a formally empty shell has one too.", "Energies are from the Fermi level, and states are counted down to −12 eV, or −17 for Ga 4s and Ga 4p. A shell may have gaps between its marks, so its centre is a mean and needn't be a level. Weight in a distant band can pull a mark far out, and the centre too.", "Densities of states are of both spins, and are converged to about 5%, except beside narrow peaks and in dips. Those at the Fermi level are averaged over about 0.1 eV, so beside a steep edge they take in its tail.", "The rest of the states lies in shells that aren't named, such as most elements' outer s, or in no orbital, as between the atoms. Most metals' empty p shells aren't projected on, so their neighbours' counts and shares take in part of that weight.", "The remaining notes are on the crystal's structure and ground state.", "r²SCAN puts the magnetic metals Cr, Fe and Co too low in energy beside many of their compounds, so one that has been made can seem unstable, most of all where that element is among its competing phases.", "r²SCAN can give a metal moments that are too large, or that the real one lacks, and can choose the wrong order."], "caution": "The crystal's structure or ground state is in some doubt; see the notes after the results.", "values": {"filled_shells": {"Ni 3d": {"electrons_per_atom": 8.9, "centre_eV": -2.09, "lower_mark_eV": -3.9, "upper_mark_eV": -0.7}, "Co 3d": {"electrons_per_atom": 7.8, "centre_eV": -2.7, "lower_mark_eV": -4.6, "upper_mark_eV": -0.7}, "Ga 4s": {"electrons_per_atom": 1.3, "centre_eV": -7.79, "lower_mark_eV": -10.0, "upper_mark_eV": -3.1}, "Ga 4p": {"electrons_per_atom": 2.6, "centre_eV": -4.32, "lower_mark_eV": -7.3, "upper_mark_eV": -1.5}}, "states_at_the_fermi_level_per_eV_per_atom": 0.63, "mean_states_per_eV_per_atom_in_ranges_from_the_fermi_level": {"−1.5 to 0 eV": 1.42, "−0.3 to 0 eV": 0.73, "0 to 0.3 eV": 0.74, "0 to 1.5 eV": 0.62}, "shares_at_the_fermi_level_percent": {"Ni 3d": 52, "Co 3d": 30, "Ga 4p": 9, "Ga 4s": 2, "the rest": 6}, "states_at_the_fermi_level_per_eV_per_atom_of_its_element": {"Ni 3d": 0.66, "Co 3d": 0.77, "Ga 4s": 0.052, "Ga 4p": 0.23}}, "structure": {"cell": {"a": 8.045, "b": 3.521, "c": 7.113, "beta": 116.84}, "sites": [["Ni", "2a", 0, 0, 0], ["Ni", "2c", 0, 0, 0.5], ["Ni", "4i", 0.2515, 0, 0.369], ["Co", "4i", 0.2495, 0, 0.8828], ["Ga", "4i", 0.4904, 0, 0.7404]], "relaxed_in": "r²SCAN", "starting_structure": "a calculated one from the Alexandria database"}, "ground_state": {"method": "r²SCAN", "program": "our DFT code", "energy_above_hull_meV_per_atom": 83, "magnetic_order": "ferromagnetic"}, "notes_on_the_results": {"notes": ["Within 1.5 eV of the Fermi level the density of states, per eV and atom and averaged over about 0.1 eV, is highest (2.19) at the lower end of that range. Within 1.5 eV of the Fermi level it is lowest (0.38) at +1.20 eV.", "The remaining notes are on the crystal's structure and ground state.", "Another structure of this formula, one built by analogy with a form of Ni₂MnGa, in space group I4/mmm, lies 17 meV per atom below the crystal."]}, "run_times": {"this_property": ["Our DFT code, r²SCAN single point with density of states (8 atoms, 11×11×11 k-mesh, 21×21×21 k-mesh for the density of states, spin-polarised): 3.3 min on 16 vCPUs (AMD EPYC)."]}}